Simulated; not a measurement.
{"formula": "Mn4FeCo10Si5", "space_group": "R-3m", "property": "band gap", "method": {"name": "HSE06, without phonons or spin–orbit coupling", "program": "dft", "known_error": "In our tests HSE06 closed several narrow gaps, of up to 0.3 eV, and an optical one of 0.75 eV. A zero can also be false where the real crystal has a lower symmetry."}, "notes": ["The remaining notes are on the crystal's structure and ground state.", "r²SCAN can give a metal moments that are too large, or that the real one lacks, and can choose the wrong order."], "values": {"band_gap_eV": 0.0}, "structure": {"cell": {"a": 3.951, "c": 48.388}, "sites": [["Mn", "6c", 0, 0, 0.2], ["Mn", "6c", 0, 0, 0.4], ["Fe", "3a", 0, 0, 0], ["Co", "6c", 0, 0, 0.0493], ["Co", "6c", 0, 0, 0.15], ["Co", "6c", 0, 0, 0.25], ["Co", "6c", 0, 0, 0.3493], ["Co", "6c", 0, 0, 0.45], ["Si", "3b", 0, 0, 0.5], ["Si", "6c", 0, 0, 0.1001], ["Si", "6c", 0, 0, 0.2993]], "relaxed_in": "r²SCAN", "starting_structure": "a guess, made by putting other elements into another crystal's structure, and relaxing or resizing it with learned potentials"}, "ground_state": {"method": "r²SCAN", "program": "dft", "energy_above_hull_meV_per_atom": 0, "band_gap_eV": 0.0, "magnetic_order": "ferromagnetic"}, "notes_on_the_results": {"notes": ["It isn't counted as a half-metal in HSE06: the minority spin has a gap of 1.91 eV, but the Fermi level lies at or beyond its lower edge."]}, "run_times": {"this_property": ["HSE06 single point with band energies (20 atoms, 100 k-points, bands at 9 k-points, spin-polarised): 5.0 min on 16 vCPUs (Intel Xeon).", "HSE06 single point (20 atoms, 100 k-points, spin-polarised): 49 s on 16 vCPUs (AMD EPYC).", "Together these used 93 vCPU-minutes."]}}